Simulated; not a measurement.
{"formula": "Sr3GaN3", "space_group": "P6_3/m", "property": "point defect", "of": {"defect": "Sr vacancy"}, "method": {"name": "HSE06 supercell at one k-point, with the atoms held where r²SCAN left them after a search in PBEsol, and corrected for its size", "program": "VASP 6.6.1, with our DFT code for the band gap and the permittivities, and pydefect 0.10.1 for the correction"}, "notes": ["Charges from +4 to −2 were calculated, in a supercell of 84 atoms whose images lie 10.8 Å apart. There, at one mean-value k-point, away from Γ, VASP relaxed 27 defect structures with PBEsol, and then, with r²SCAN, the best at each charge that the defect held. A relaxation stops, often at its first step in the second functional, once it is predicted to gain under 4 meV more in the first or 8 meV in the second, and that gain is counted. One that runs out of steps may have up to 50 meV left. The size correction (after Kumagai and Oba) uses a static permittivity of 13.7 to 14.3 by axis.", "Only the nearest neighbours are listed, so longer bonds may be left out."], "caution": "Some of these results are doubtful; see the notes after them.", "values": {"host_band_gap_eV": 1.42, "stable_charges": null, "transition_levels": [{"charges": "+3/+2", "above_valence_band_eV": 0.09, "below_conduction_band_eV": 1.33}, {"charges": "+2/-2", "above_valence_band_eV": null, "below_conduction_band_eV": null}]}, "structure": {"cell": {"a": 7.57, "c": 5.408}, "sites": [["Sr", "6h", 0.358, 0.0719, 0.25], ["Ga", "2c", "1/3", "2/3", 0.25], ["N", "6h", 0.0956, 0.693, 0.25]], "relaxed_in": "r²SCAN", "starting_structure": "a measured one from the Crystallography Open Database"}, "ground_state": {"method": "r²SCAN", "program": "our DFT code", "energy_above_hull_meV_per_atom": 0, "magnetic_order": "none"}, "notes_on_the_results": {"notes": ["VASP then ran HSE06 on eight of the defect's structures and on the perfect cell, with the atoms held. Those are the states that were stable in r²SCAN or might become so, and the hybrid hasn't tested any other charge. The valence-band top is the perfect cell's highest level, moved by r²SCAN's step from its k-point to the true top, and the gap of 1.4 eV is HSE06's by our DFT code.", "As the Fermi level rises through the gap, the defect's charge seems to go from +3 to +2, then −2. (+3/+2) lies 0.09 eV above the valence-band top and 1.33 eV below the conduction-band bottom. (+2/−2) isn't settled: at a charge of +1, the study in r²SCAN, with self-interaction taken out, traps its electron, and the hybrid binds it less than that study does, and by under 0.6 eV if at all, on a structure from that study. Whatever that state's energy, the charges +2 and 0 cross 1.16 eV above the valence-band top and 0.26 eV below the conduction-band bottom. The charge of −2 may not be stable at all, since the state at a charge of +1 may lie lower.", "Counting from the valence-band top, the study from r²SCAN's energies, in the same gap, has (+3/+2) at 0.15 eV; (+2/−1) at 0.97 eV; (−1/−2) at 1.03 eV.", "At a charge of −2, its 5 nearest N (at first 2.55 to 2.72 Å away) move about 0.15 Å outwards, and its nearest Ga (at first 2.98 Å away) moves about 0.1 Å inwards. At a charge of +2, one N atom nearby moves 2.5 Å, and then has 2 N at 1.29 to 1.35 Å. At a charge of +3, with one unpaired electron and 65% of the atoms' spin on one N and one Ga, one N atom nearby moves 2.5 Å, and then has 2 N at 1.32 Å.", "At a charge of +3, HSE06 leaves a force of 1.3 eV/Å, net of any in the perfect cell, on an atom, so that state might gain up to some tenths of an eV by relaxing.", "At a charge of 0 or above, the vacancy's holes can bond the anions around it in many ways. So further starting structures brought those anions together, or moved one towards the empty site. The most promising new structures, if any, were also relaxed in r²SCAN, and count where it finds them clearly lower. A still lower one isn't ruled out. That near the valence-band top, and at so high a charge, (+3/+2) may not lie in the gap at all, given the error of the correction for the cell's size.", "These further numbers aren't settled. A state at a charge of +1 isn't counted, since a carrier is bound less than in r²SCAN with its self-interaction taken out. If it is counted, then by HSE06's own states, at +4, +3, +2, +1, 0, −1 and −2, (+2/−2) lies 0.32 eV below the conduction-band bottom, and the metastable (+2/+1) lies 0.02 eV below the conduction-band bottom.", "The study in r²SCAN has these doubts, which the hybrid hasn't tested. With the Fermi level at the valence-band top, Ga on Sr's site and a distant vacancy of Ga together cost 2.3 eV less, so there this vacancy may turn into such a pair.", "The remaining notes are on the crystal's structure and ground state.", "At its size, the gap in r²SCAN is typically 20 to 40% too narrow, by our tests, and can be under half the real one."], "on_the_method": {"known_error": "This sort of defect wasn't checked systematically, but donors' levels deeper than 0.1 eV were 0.3 eV from measured ones on average, and anion vacancies' 0.5 eV."}}, "run_times": {"this_property": ["Our DFT code, r²SCAN single point (14 atoms, 45 k-points): 5 s on 4 vCPUs (Intel Xeon 6975P-C).", "Our DFT code, HSE06 single point with band energies (14 atoms, 80 k-points, bands at 1 k-point): 49 s on 16 vCPUs (AMD EPYC).", "Our DFT code, r²SCAN single point with band energies (14 atoms, 96 k-points, bands at 4 k-points): 10 s on 4 vCPUs (AMD EPYC).", "Our DFT code, r²SCAN DFPT Γ-point phonons, permittivity and Born charges with their ground state (14 atoms, 96 k-points, further k-points of its own for the field's response): 2.0 min on 4 vCPUs (AMD EPYC 9R45).", "pydefect, finite-size charge corrections, 39 runs: 2 to 8 s each on 4 vCPUs (AMD EPYC), summing to 1.9 min.", "Its runs, timed or not, include those on the perfect crystal, and the semilocal search for the defect's structures."]}}